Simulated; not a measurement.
{"property": "formation energy and charge levels of a defect in a 2D semiconductor or insulator", "host": "monolayer WS₂ (2H)", "formula": "WS2", "defect": "Cu on a site of W beside a vacancy on a site of S", "symbol": "Cu_W–v_S", "series": ["Atoms on a site of W, beside a vacancy on a site of S, in monolayer WS₂, with what is put in changing", "Monolayers with Cu on the site of a cation beside a vacancy on the site of an anion, with the host changing"], "method": "Plane-wave PAW DFT in our DFT code, on a free-standing monolayer that repeats only in its plane, with no symmetry and no vibrations. r²SCAN+rVV10 made 95 rough relaxations in a cell of 48 sites at one k-point, from different sites, remade bonds, random moves and net spins, and from the lowest neutral shapes among 120 relaxations in a learned potential. The search had no starts from the learned potential PET-MAD. In 3,051 other cases its starts gave a neutral form over 0.1 eV (4% of a typical gap) below the other first starts' in 1.0%, and such a form of another defect in 2.4%. That test covered only neutral states. r²SCAN+rVV10 relaxed the lowest few at each charge in the main cell of 108 sites at Γ, and HSE06, which has no dispersion here, relaxed the lowest few of those, and each charge's shape at the next. r²SCAN+rVV10 also tried HSE06's lowest. rev-vdW-DF2 relaxed only r²SCAN+rVV10's lowest, or failing that HSE06's. Each of these three functionals has its own lattice, which is held. Forces were brought under 0.025 eV/Å. The charges from −2 to +2 were tried. The screened hybrid is a single point on HSE06's structure. It is r²SCAN with a share of exact exchange that follows the sheet's calculated screening, from 7% at short range to 100% at long range. Spin–orbit coupling is only in the values that name it, which are single points with any moment along the normal. Each listed charge's lowest state in the main cell was tested by our DFT code's search for lower electronic states. A charged cell is corrected to a lone defect by our own form of the dielectric-slab correction (after Komsa and others, Phys. Rev. X 4, 031044), with r²SCAN+rVV10's static polarisabilities and the far atoms' potentials.", "lab_check_and_known_error": "This kind missed its lab check for levels, sites and ionisation energies, and passed it for the type of doping. The levels were measured by tunnelling in Mo and W dichalcogenides on substrates, while these sheets are free, and are themselves uncertain by 0.1 to 0.35 eV. With spin–orbit shifts added, HSE06's one-electron levels missed 21 measured depths by 0.30 eV on average (14% of the gap, against a mark of 10%), mostly by being shallower, and ordered 87% of clearly different pairs rightly. Its charge transition levels missed 12 by 0.29 eV (15%), the screened hybrid's by 0.27 (14%), and both ordered only 55% rightly. HSE06 had the measured type of doping in 24 of 26 cases, and the site, shape or spin in 10 of 14, some of them measured on thicker crystals, and two hosts' ionisation energies missed by 3% on average. Before doubtful measurements were set aside those were 25 of 29, 10 of 15 and, for three hosts, 6%. No formation energy was checked against a measurement. In r²SCAN+rVV10, and mostly in Mo and W dichalcogenides, a cell about twice as large moved formation energies and levels by 0.02 eV on average (under 1% of the mean energy or gap), though a shallow carrier's can move by 0.2. In that functional VASP repeated 49 formation energies to 0.02 eV on average (0.7% of their mean size), and 99 levels to under 0.01 eV (0.3% of the gap). In 59 cases from across this kind, a search with three times the starts found an HSE06 state that was over 0.1 eV lower (4% of a typical gap) at 10 of 195 charges, by up to 0.85 eV, though at none in a Mo or W dichalcogenide.", "definitions": "A defect counts as named while its guests stay near their sites and no other atom leaves its own by most of a bond. Other defects of the same atoms, such as swaps, weren't searched in full. Charge transition levels are thermodynamic, between the lowest shapes and spins found at each charge, and include the weakly screened energy of charging a sheet in vacuum. Of the band gaps, only the screened hybrid's and G₀W₀'s have that energy too, so a level just beyond another method's edge (a negative depth) can be inside a free sheet's gap. The screened hybrid's depths can be a few tenths of an eV too large, as its gap is mostly wider than G₀W₀'s and lacks spin–orbit coupling. A substrate or a dielectric would narrow the gap, and make donors and acceptors shallower. A carrier spreads over the cell if its mean weight on the outer half of the atoms is over 60% of that on all. A charge that is only such a carrier isn't counted, and a method that doesn't hold a charge has no value for its levels. A defect that is positive at mid-gap acts as a donor, and one that is negative as an acceptor, while a neutral one may still be a deep trap. There two charges are given where a level lies within 0.1 eV, and a neutral defect's spread carrier counts as given up. The screening length is 2π times the in-plane polarisability. One-electron levels are Kohn–Sham eigenvalues above that method's valence band, aligned by the far atoms with no charge correction. They're among the ten bands on either side of the last filled one, less those that spread over the cell. Without spin or spin–orbit coupling each holds two electrons. HSE06's solid reservoirs have r²SCAN+rVV10's cells, which are scaled to its own minimum unless they hold layers, chains or molecules. In a limit that is rich in one of the host's elements, the monolayer sets the other's, and no further compound is considered. A method in which the monolayer is unstable against its elements has no such limits. Heights count from the bent sheet, and nearest atoms are in Å from the defect's middle, with z along the normal. Moments are Hirshfeld's. A small v is a vacancy.", "notes": ["Cu_W–v_S(+1) has another spin within 0.05 eV in HSE06, so its spin is undecided.", "Cu_W–v_S(-1) has another spin within 0.05 eV in HSE06, so its spin is undecided.", "Cu_W–v_S(-2) ended with another shape in rev-vdW-DF2 than it started with.", "In HSE06 the level to the charge +2 lies well inside the valence band, and isn't listed.", "In the screened hybrid the charge -2 is stable over less than 0.15 eV, which is within the method's error."], "host_values": {"lattice_constants_Å": {"HSE06": [3.159], "r²SCAN+rVV10": [3.17], "rev-vdW-DF2": [3.173]}, "bonds_in_HSE06_Å": {"W–S": [2.4]}, "band_gap_eV": {"HSE06": 2.36, "screened hybrid": 2.93, "r²SCAN+rVV10": 1.97, "rev-vdW-DF2": 1.86, "r²SCAN+rVV10 with spin–orbit coupling": 1.71, "G₀W₀ from r²SCAN, on HSE06's structure": 2.7}, "valence_band_from_the_vacuum_eV": {"HSE06": -6.11, "screened hybrid": -6.43, "r²SCAN+rVV10": -5.95, "rev-vdW-DF2": -5.93, "r²SCAN+rVV10 with spin–orbit coupling": -5.72}, "static_screening_length_in_r²SCAN+rVV10_Å": 37.7, "formation_energy_eV_per_formula_unit": {"HSE06": -2.74, "r²SCAN+rVV10": -2.55, "rev-vdW-DF2": -2.49}}, "formation_energy_when_neutral_eV": {"from fcc Cu, bcc W and α-S": {"HSE06": 7.46, "r²SCAN+rVV10": 7.12, "rev-vdW-DF2": 7.09}, "on the two limits": "They are lower bounds, since a guest's own compounds with the host's elements may form first, which can raise them by several eV.", "W-rich, with Cu from fcc Cu": {"HSE06": 6.09, "r²SCAN+rVV10": 5.84, "rev-vdW-DF2": 5.85}, "S-rich, with Cu from fcc Cu": {"HSE06": 4.72, "r²SCAN+rVV10": 4.57, "rev-vdW-DF2": 4.6}}, "energy_to_part_it_into_its_two_neutral_defects_eV": {"HSE06": 1.79, "r²SCAN+rVV10": 1.69, "rev-vdW-DF2": 1.46}, "charge_with_the_Fermi_level_at_mid_gap": {"HSE06": "0", "screened hybrid": "0", "r²SCAN+rVV10": "0", "rev-vdW-DF2": "0"}, "charges_stable_within_the_gap": {"HSE06": [1, 0, -1], "screened hybrid": [1, 0, -1, -2]}, "charge_transition_levels": [{"transition": "(+1/0)", "from_the_vacuum_eV": {"HSE06": -5.81, "screened hybrid": -5.81, "r²SCAN+rVV10": -5.77, "rev-vdW-DF2": -5.75, "r²SCAN+rVV10 with spin–orbit coupling": -5.73}, "above_the_valence_band_eV": {"HSE06": 0.3, "screened hybrid": 0.62, "r²SCAN+rVV10": 0.19, "rev-vdW-DF2": 0.17, "r²SCAN+rVV10 with spin–orbit coupling": 0.0}, "below_the_conduction_band_eV": {"HSE06": 2.06, "screened hybrid": 2.31, "r²SCAN+rVV10": 1.79, "rev-vdW-DF2": 1.69, "r²SCAN+rVV10 with spin–orbit coupling": 1.72}}, {"transition": "(0/-1)", "from_the_vacuum_eV": {"HSE06": -4.71, "screened hybrid": -4.72, "r²SCAN+rVV10": -4.72, "rev-vdW-DF2": -4.8, "r²SCAN+rVV10 with spin–orbit coupling": -4.72}, "above_the_valence_band_eV": {"HSE06": 1.4, "screened hybrid": 1.71, "r²SCAN+rVV10": 1.23, "rev-vdW-DF2": 1.13, "r²SCAN+rVV10 with spin–orbit coupling": 1.0}, "below_the_conduction_band_eV": {"HSE06": 0.96, "screened hybrid": 1.22, "r²SCAN+rVV10": 0.74, "rev-vdW-DF2": 0.74, "r²SCAN+rVV10 with spin–orbit coupling": 0.71}}, {"transition": "(-1/-2)", "from_the_vacuum_eV": {"HSE06": -3.62, "screened hybrid": -3.62, "r²SCAN+rVV10": -3.63, "rev-vdW-DF2": -3.85, "r²SCAN+rVV10 with spin–orbit coupling": -3.62}, "above_the_valence_band_eV": {"HSE06": 2.5, "screened hybrid": 2.82, "r²SCAN+rVV10": 2.33, "rev-vdW-DF2": 2.08, "r²SCAN+rVV10 with spin–orbit coupling": 2.1}, "below_the_conduction_band_eV": {"HSE06": -0.14, "screened hybrid": 0.11, "r²SCAN+rVV10": -0.35, "rev-vdW-DF2": -0.22, "r²SCAN+rVV10 with spin–orbit coupling": -0.39}}], "agreement_of_the_methods": "HSE06, r²SCAN+rVV10 and rev-vdW-DF2 agree on the sign of the formation energy from the elements, and span 0.37 eV, or 5% of the largest. HSE06, screened hybrid, r²SCAN+rVV10 and rev-vdW-DF2 agree on its charge at mid-gap. From the vacuum, the 4 functionals' (+1/0) levels span 0.06 eV, or 3% of HSE06's gap. From the vacuum, the 4 functionals' (0/-1) levels span 0.09 eV, or 4% of HSE06's gap. From the vacuum, the 4 functionals' (-1/-2) levels span 0.23 eV, or 10% of HSE06's gap.", "states": [{"charge": 1, "method": "HSE06", "net_spin_μB": 2, "structure": "One Cu lies 0.11 Å along the normal and 0.42 Å sideways from a site of W, with 5 S at 2.33 (×4) and 2.35 Å and 4 W at 2.87 (×2) and 3.26 (×2) Å. A site of S is empty, and around it W–W is 3.15 Å, against 3.16 Å in the perfect sheet. The two sites are 2.40 Å apart.", "largest_moments_μB": ["Cu 0.37", "S 0.19", "S 0.19", "S 0.18", "S 0.18", "W 0.18", "W 0.17"], "Bader_charges_e": ["Cu +0.59"], "one_electron_levels_in_the_gap_eV": {"HSE06": ["0.00: up, filled, 65% on W, 35% on S", "0.23: up, filled, 64% on W, 34% on S", "0.93: up, empty, 53% on W, 39% on S, 8% on Cu", "1.50: up, empty, 61% on W, 36% on S", "2.09: up, empty, 74% on W, 25% on S", "0.12: down, filled, 66% on W, 34% on S", "1.00: down, empty, 61% on W, 36% on S", "1.07: down, empty, 49% on W, 42% on S, 9% on Cu", "1.26: down, empty, 65% on S, 28% on Cu, 7% on W", "1.62: down, empty, 62% on W, 34% on S", "2.10: down, empty, 71% on W, 28% on S"], "r²SCAN+rVV10 with spin–orbit coupling": ["0.09: filled", "0.41 (×2): empty", "0.53: empty", "0.60: empty", "0.89: empty", "0.98: empty", "1.43 (×2): empty"]}, "charge_correction_eV": 0.76, "nearest_atoms": ["Cu 0.00 -1.12 -0.16", "S 0.00 0.93 -1.31", "S 1.61 -1.59 1.44", "S -1.61 -1.59 1.44", "S -1.70 -1.69 -1.64", "S 1.70 -1.69 -1.64", "W -1.58 2.10 -0.10", "W 1.58 2.10 -0.10", "W -1.67 -3.46 -0.05", "W 1.67 -3.46 -0.05", "S -3.08 1.13 1.50", "S 3.08 1.13 1.49", "S -1.54 3.83 1.53", "S 1.55 3.83 1.53", "W 3.23 -0.69 -0.08", "W -3.23 -0.69 -0.07", "S 0.00 -4.34 -1.58", "S 0.00 -4.29 1.49"], "next_states_found": [{"higher_by_eV": {"HSE06": 0.02}, "net_spin_μB": 0, "structure": "One Cu lies 0.23 Å along the normal and 0.28 Å sideways from a site of W, with 4 S at 2.25 (×2), 2.35 and 2.43 Å and 6 W at 2.93, 3.02, 3.15, 3.29, 3.41 and 3.50 Å. From it, that site's other neighbours are 1 S at 3.04 Å. A site of S is empty, and around it W–W is 3.05 Å, against 3.16 Å in the perfect sheet. The two sites are 2.40 Å apart."}, {"higher_by_eV": {"HSE06": 0.06}, "net_spin_μB": 0, "structure": "One Cu lies 0.12 Å along the normal and 0.44 Å sideways from a site of W, with 5 S at 2.31 (×2), 2.33 (×2) and 2.35 Å and 4 W at 2.86 (×2) and 3.27 (×2) Å. A site of S is empty, and around it W–W is 3.15 Å, against 3.16 Å in the perfect sheet. The two sites are 2.40 Å apart. Its moments are opposed (a broken-symmetry state), so this isn't a true gap between multiplets."}]}, {"charge": 0, "method": "HSE06", "net_spin_μB": 3, "structure": "One Cu lies 0.10 Å along the normal and 0.40 Å sideways from a site of W, with 5 S at 2.30 (×2), 2.33 (×2) and 2.41 Å and 4 W at 2.88 (×2) and 3.23 (×2) Å. A site of S is empty, and around it W–W is 3.09 Å, against 3.16 Å in the perfect sheet. The two sites are 2.40 Å apart.", "largest_moments_μB": ["Cu 0.48", "W 0.26", "W 0.26", "S 0.23", "S 0.23", "W 0.22", "W 0.22"], "Bader_charges_e": ["Cu +0.61"], "one_electron_levels_in_the_gap_eV": {"HSE06": ["0.05: up, filled, 65% on W, 34% on S", "0.42 (×2): up, filled, 58% on W, 36% on S, 5% on Cu", "1.59: up, empty, 61% on W, 36% on S", "2.17: up, empty, 76% on W, 24% on S", "0.21: down, filled, 66% on W, 32% on S", "1.27: down, empty, 60% on W, 37% on S", "1.40: down, empty, 51% on W, 40% on S, 9% on Cu", "1.68: down, empty, 63% on S, 31% on Cu, 6% on W", "1.79: down, empty, 62% on W, 33% on S, 5% on Cu", "2.29: down, empty, 72% on W, 27% on S"], "r²SCAN+rVV10 with spin–orbit coupling": ["0.02: filled", "0.20: filled", "0.35: filled", "0.66: empty", "0.87 (×2): empty", "0.98: empty", "1.12: empty", "1.54: empty", "1.60: empty"]}, "nearest_atoms": ["Cu 0.00 -1.11 -0.14", "S 0.00 0.97 -1.36", "S 1.59 -1.59 1.45", "S -1.59 -1.59 1.45", "S 1.67 -1.70 -1.65", "S -1.67 -1.70 -1.65", "W -1.55 2.12 -0.13", "W 1.55 2.12 -0.13", "W 1.62 -3.49 -0.05", "W -1.62 -3.49 -0.05", "S -3.05 1.12 1.48", "S 3.05 1.12 1.47", "S -1.53 3.84 1.52", "S 1.54 3.84 1.52", "W 3.20 -0.72 -0.08", "W -3.20 -0.72 -0.08", "S 0.00 -4.38 -1.58", "S 0.00 -4.34 1.52"], "next_states_found": [{"higher_by_eV": {"HSE06": 0.06}, "net_spin_μB": 1, "structure": "One Cu lies 0.20 Å along the normal and 0.32 Å sideways from a site of W, with 4 S at 2.23, 2.25, 2.35 and 2.40 Å and 5 W at 2.91, 3.03, 3.07 and 3.35 (×2) Å. From it, that site's other neighbours are 1 S at 3.01 Å. A site of S is empty, and around it W–W is 3.10 Å, against 3.16 Å in the perfect sheet. The two sites are 2.40 Å apart."}, {"higher_by_eV": {"HSE06": 0.1}, "net_spin_μB": 1, "structure": "One Cu lies 0.10 Å along the normal and 0.42 Å sideways from a site of W, with 5 S at 2.29 (×2), 2.33 (×2) and 2.43 Å and 4 W at 2.87 (×2) and 3.24 (×2) Å. A site of S is empty, and around it W–W is 3.08 Å, against 3.16 Å in the perfect sheet. The two sites are 2.40 Å apart."}]}, {"charge": -1, "method": "HSE06", "net_spin_μB": 2, "structure": "One Cu lies 0.10 Å along the normal and 0.50 Å sideways from a site of W, with 5 S at 2.29 (×2), 2.32 (×2) and 2.41 Å and 4 W at 2.81 (×2) and 3.27 (×2) Å. A site of S is empty, and around it W–W is 3.17 Å, against 3.16 Å in the perfect sheet. The two sites are 2.40 Å apart.", "largest_moments_μB": ["Cu 0.48", "W 0.25", "W 0.25", "S 0.19", "S 0.19", "S 0.18", "S 0.18"], "Bader_charges_e": ["Cu +0.62"], "one_electron_levels_in_the_gap_eV": {"HSE06": ["0.09: up, filled, 78% on S, 16% on Cu, 6% on W", "0.26: up, filled, 66% on W, 33% on S", "0.69 (×2): up, filled, 56% on W, 38% on S, 5% on Cu", "1.87: up, empty, 61% on W, 36% on S", "0.27: down, filled, 66% on W, 33% on S", "0.80: down, filled, 60% on W, 37% on S", "1.66: down, empty, 49% on W, 41% on S, 10% on Cu", "1.91: down, empty, 62% on W, 34% on S", "1.95: down, empty, 60% on S, 33% on Cu, 7% on W"], "r²SCAN+rVV10 with spin–orbit coupling": ["0.12 (×2): filled", "0.20: filled", "0.46: filled", "0.59 (×2): filled", "1.08 (×2): empty", "1.25 (×2): empty", "1.70 (×2): empty"]}, "charge_correction_eV": 0.78, "nearest_atoms": ["Cu 0.00 -1.16 -0.15", "S 0.00 0.97 -1.28", "S 1.60 -1.53 1.44", "S -1.60 -1.54 1.44", "S -1.69 -1.65 -1.65", "S 1.69 -1.65 -1.66", "W -1.58 2.12 -0.11", "W 1.59 2.12 -0.11", "W 1.65 -3.43 -0.05", "W -1.65 -3.43 -0.05", "S -3.09 1.17 1.50", "S 3.09 1.17 1.49", "S -1.55 3.86 1.52", "S 1.55 3.86 1.52", "W 3.23 -0.63 -0.08", "W -3.23 -0.63 -0.08", "S 0.00 -4.32 -1.57", "S 0.00 -4.27 1.50"], "next_states_found": [{"higher_by_eV": {"HSE06": 0.02}, "net_spin_μB": 2, "structure": "One Cu lies 0.23 Å along the normal and 0.32 Å sideways from a site of W, with 4 S at 2.22, 2.26, 2.38 and 2.50 Å and 6 W at 2.92 (×2), 3.20, 3.24 and 3.47 (×2) Å. From it, that site's other neighbours are 1 S at 3.03 Å. A site of S is empty, and around it W–W is 3.05 Å, against 3.16 Å in the perfect sheet. The two sites are 2.40 Å apart."}, {"higher_by_eV": {"HSE06": 0.05}, "net_spin_μB": 0, "structure": "One Cu lies 0.23 Å along the normal and 0.33 Å sideways from a site of W, with 4 S at 2.22, 2.24, 2.38 and 2.54 Å and 6 W at 2.92 (×2), 3.19, 3.24 and 3.49 (×2) Å. From it, that site's other neighbours are 1 S at 3.02 Å. A site of S is empty, and around it W–W is 3.05 Å, against 3.16 Å in the perfect sheet. The two sites are 2.40 Å apart. Its moments are opposed (a broken-symmetry state), so this isn't a true gap between multiplets."}]}, {"charge": -2, "method": "HSE06", "net_spin_μB": 1, "structure": "One Cu lies 0.20 Å along the normal and 0.36 Å sideways from a site of W, with 4 S at 2.20, 2.25, 2.43 and 2.50 Å and 6 W at 2.90 (×2), 3.20, 3.22, 3.49 and 3.53 Å. From it, that site's other neighbours are 1 S at 3.01 Å. A site of S is empty, and around it W–W is 3.09 Å, against 3.16 Å in the perfect sheet. The two sites are 2.40 Å apart.", "largest_moments_μB": ["W 0.35", "W 0.19", "Cu 0.12", "S 0.09", "W -0.07", "S 0.07", "W -0.06"], "Bader_charges_e": ["Cu +0.51"], "one_electron_levels_in_the_gap_eV": {"HSE06": ["0.34: up, filled, 62% on S, 30% on W, 8% on Cu", "0.46: up, filled, 50% on S, 44% on W, 6% on Cu", "0.98: up, filled, 51% on W, 43% on S, 5% on Cu", "1.10: up, filled, 53% on W, 40% on S, 7% on Cu", "2.08: up, empty, 58% on W, 34% on S, 8% on Cu", "0.40: down, filled, 58% on W, 36% on S, 6% on Cu", "0.59: down, filled, 72% on S, 17% on W, 10% on Cu", "1.13: down, filled, 56% on W, 39% on S, 5% on Cu", "1.92: down, empty, 49% on W, 43% on S, 8% on Cu", "2.15: down, empty, 59% on W, 32% on S, 9% on Cu"], "r²SCAN+rVV10 with spin–orbit coupling": ["0.23: filled", "0.27: filled", "0.34: filled", "0.43: filled", "0.79: filled", "0.92 (×2): filled", "1.29: empty", "1.45: empty", "1.49: empty"]}, "charge_correction_eV": 3.18, "nearest_atoms": ["Cu 0.16 -0.83 0.15", "S -0.16 0.67 -1.43", "S -1.70 -1.83 1.36", "S 1.52 -1.91 1.58", "W 1.37 1.79 -0.10", "W -1.72 1.76 -0.13", "S 1.51 -1.98 -1.60", "S -1.88 -1.99 -1.73", "W 3.04 -0.99 -0.01", "S 2.91 0.85 1.51", "S -3.24 0.82 1.46", "S -1.70 3.51 1.51", "S 1.37 3.53 1.53", "W -1.81 -3.70 -0.09", "W -3.35 -0.97 -0.15", "W 1.49 -3.74 -0.02", "S 3.00 0.81 -1.58"], "next_states_found": [{"higher_by_eV": {"HSE06": 0.28}, "net_spin_μB": 3, "structure": "One Cu lies 0.26 Å along the normal and 0.39 Å sideways from a site of W, with 4 S at 2.29 (×2), 2.37 and 2.52 Å and 5 W at 2.83, 2.93, 3.08, 3.34 and 3.48 Å. From it, that site's other neighbours are 1 S at 3.07 Å. A site of S is empty, and around it W–W is 3.04 Å, against 3.16 Å in the perfect sheet. The two sites are 2.40 Å apart."}]}], "lowest_neutral_shapes_of_the_search": [{"method": "r²SCAN+rVV10, roughly, in the small cell", "above_the_lowest_eV": 0.0, "net_spin_μB": 1, "structure": "One Cu lies 0.23 Å along the normal and 0.35 Å sideways from a site of W, with 4 S at 2.21, 2.23, 2.34 and 2.37 Å and 5 W at 2.88, 3.00, 3.10, 3.36 and 3.41 Å. From it, that site's other neighbours are 1 S at 3.08 Å. A site of S is empty, and around it W–W is 3.12 Å, against 3.17 Å in the perfect sheet. The two sites are 2.40 Å apart."}, {"method": "r²SCAN+rVV10, roughly, in the small cell", "above_the_lowest_eV": 0.02, "net_spin_μB": 1, "structure": "One Cu lies 0.13 Å along the normal and 0.51 Å sideways from a site of W, with 5 S at 2.29 (×2) and 2.32 (×3) Å and 4 W at 2.80 (×2) and 3.29 (×2) Å. A site of S is empty, and around it W–W is 3.24 Å, against 3.17 Å in the perfect sheet. The two sites are 2.40 Å apart."}, {"method": "r²SCAN+rVV10, roughly, in the small cell", "above_the_lowest_eV": 1.17, "net_spin_μB": 1, "structure": "One S lies 1.39 Å from the sheet's middle plane, in a hollow, with 1 Cu at 2.30 Å and 2 W at 2.52 Å. One Cu lies 0.21 Å along the normal and 0.35 Å sideways from a site of W, with 5 S at 2.24, 2.30 (×2) and 2.32 (×2) Å and 6 W at 2.95 (×2), 3.24 (×2) and 3.51 (×2) Å. A site of S is empty, and around it W–W is 3.27 Å, against 3.17 Å in the perfect sheet. A site of S is empty, and around it W–W is 3.27 Å, against 3.17 Å in the perfect sheet."}], "run_times": ["r²SCAN+rVV10 single point in our DFT code (48 atoms): 13 s on 4 vCPUs (AMD EPYC).", "r²SCAN+rVV10 rough relaxations of the search, up to eight in turn, in our DFT code, 23 runs (47 atoms): 63 to 1,600 s each on 4 vCPUs (AMD EPYC 9755).", "relaxations with a learned potential, and not DFT (47 atoms): 3 s on one shared H100.", "r²SCAN+rVV10 single point in our DFT code, 7 runs (107 to 108 atoms): 21 to 216 s each on 16 vCPUs (AMD EPYC, AMD EPYC 9755, Intel Xeon Platinum 8488C).", "r²SCAN+rVV10 relaxation in our DFT code, 19 runs (107 atoms): 75 to 313 s each on 16 vCPUs (AMD EPYC 9755, Intel Xeon 6975P-C).", "HSE06 single point in our DFT code (108 atoms): 15 s on one H200.", "HSE06 relaxation in our DFT code, 20 runs (107 atoms): 13 to 27 s each on one H100.", "HSE06 search for a lower electronic state in our DFT code, 8 runs (107 atoms): 35 to 109 s each on one H100.", "r²SCAN+rVV10 search for a lower electronic state in our DFT code, 9 runs (107 atoms): 227 to 584 s each on 16 vCPUs (AMD EPYC 9755, Intel Xeon 6975P-C).", "screened hybrid single point in our DFT code (108 atoms): 20 s on one H200.", "screened hybrid single point with a search for a lower electronic state in our DFT code, 5 runs (107 atoms): 67 to 87 s each on one H100.", "rev-vdW-DF2 single point in our DFT code (108 atoms): 19 s on 16 vCPUs (AMD EPYC).", "rev-vdW-DF2 relaxation with a search for a lower electronic state in our DFT code, 5 runs (107 atoms): 218 to 450 s each on 16 vCPUs (AMD EPYC 9755).", "r²SCAN+rVV10 spin–orbit single point in our DFT code (108 atoms): 9 s on one H200.", "r²SCAN+rVV10 spin–orbit single point with a search for a lower electronic state in our DFT code, 5 runs (107 atoms): 24 to 47 s each on one H100."]}